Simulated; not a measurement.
{"material": "amorphous Nd₂O₃ on GaN", "family": "amorphous insulators on GaN and silicon carbide", "design": {"channel": "GaN", "host": "Nd", "guest": null, "share": 0.5, "nitrogen": 0}, "what": "one cell of amorphous Nd₂O₃", "formula": "Nd38O57", "method": "Quenched from the melt with the learned potential PET-MAD, which also gave the vibrations, and relaxed with its cell in r²SCAN (our DFT code). The gap with vibrations is from one snapshot, so its difference from the gap at rest is noisy. A gap is at Γ. It passes over one filled level for every 20 anions, and up to as many empty ones that are spread over fewer than ten atoms. The optical permittivity is from r²SCAN in VASP.", "check_against_measurements": {"summary": "Barriers for holes were compared with 18 photoemission values from three groups, mostly of simple oxides on GaN. A change of insulator within one group's values was 0.63 eV off, against 1.03 eV for predicting no change, but among the metal oxides alone it was hardly better than predicting no change. Barriers for electrons failed the same check (1.6 eV off, no better than no change), and oxynitrides, the interface's own dipole and the other properties are unchecked.", "properties": {"barrier for holes": {"bar": "missed, with an error in a change of 0.63 eV, where 0.5 was allowed and predicting no change gives 1.03", "least_change_taken_as_resolved": "0.65 eV"}}, "failed": {"barrier for electrons": "an error in a change of 1.63 eV, against a bar of 0.50 and 1.60 for predicting no change"}}, "known_limit": "Against 12 measured cases on GaN and SiC, ten of this method's conduction edges were within about 0.8 eV, as often high as low. MgO's was about 3 eV too low, and that of an oxide of Al and Ti 1.5 eV too high. So a change in the barrier for electrons between insulators was no better than predicting none. Where our DFT code holds a lanthanide's 4f shell in the core, it uses pslibrary's PAW files with an added f projector. That projector was set by agreement with VASP, so a repeat in VASP isn't wholly independent.", "caveats": ["The learned potential treated Nd as La. DFT has Nd with its 4f shell in the core, so the edges leave out any 4f levels.", "By our own rule, a cell is partly crystallised if its cations' strongest Bragg peak is over half a perfect crystal's. Glassy ones have 0.15 to 0.4 of it, and some lie between.", "The hybrid's gaps of these glasses can miss those of real films by about 2 eV either way. Silica's is 9.9 eV against a measured 8.9 (Afanas'ev and Stesmans, 2000), and MgO's barriers on GaN are 2.3 eV for holes and 0.1 for electrons, against a measured 1.2 and 2.8 (Supardan and colleagues, 2019)."], "quench_ps": 13.8, "partly_crystallised": false, "density_g_cm3": 6.177, "optical_permittivity_zz": 3.965, "gap_ev": {"r2scan": 3.37, "hse06": 4.308, "dielectric_dependent_pbe0": 5.058, "dielectric_dependent_pbe0_with_vibrations": 4.768}, "cations": {"Nd": {"anions_around": 6.053, "median_bond_angstrom": 2.396}}, "largest_force_left_ev_angstrom": 0.022, "structure_from_learned_potential": {"lattice_angstrom": [[12.202, 0.0, 0.0], [0.0, 12.202, 0.0], [0.0, 0.0, 12.202]], "sites_fractional": [["Nd", 0.9828, 0.7092, 0.2818], ["Nd", 0.148, 0.3441, 0.5175], ["O", 0.0979, 0.5785, 0.4117], ["Nd", 0.7689, 0.6149, 0.0657], ["O", 0.6232, 0.7747, 0.3213], ["O", 0.1571, 0.8048, 0.9962], ["O", 0.3645, 0.8628, 0.8111], ["Nd", 0.7106, 0.8858, 0.1696], ["O", 0.062, 0.2562, 0.1583], ["Nd", 0.9849, 0.4018, 0.2637], ["O", 0.3035, 0.2055, 0.1171], ["O", 0.263, 0.4485, 0.0936], ["Nd", 0.9111, 0.3652, 0.8485], ["O", 0.5724, 0.1604, 0.9483], ["O", 0.9623, 0.3706, 0.4565], ["O", 0.8255, 0.2844, 0.2341], ["O", 0.1316, 0.6482, 0.833], ["O", 0.3507, 0.5992, 0.9042], ["O", 0.1604, 0.7838, 0.2971], ["Nd", 0.4745, 0.9093, 0.3787], ["Nd", 0.7365, 0.8312, 0.8128], ["O", 0.7078, 0.179, 0.5017], ["Nd", 0.5107, 0.6445, 0.24], ["O", 0.838, 0.4833, 0.7076], ["Nd", 0.4394, 0.0316, 0.8684], ["O", 0.5908, 0.9647, 0.793], ["Nd", 0.2303, 0.8931, 0.1549], ["O", 0.8119, 0.7264, 0.6725], ["O", 0.5983, 0.8678, 0.5457], ["Nd", 0.6563, 0.5356, 0.7643], ["Nd", 0.702, 0.4352, 0.2998], ["Nd", 0.2359, 0.5075, 0.7538], ["Nd", 0.9691, 0.8656, 0.9978], ["Nd", 0.6704, 0.3226, 0.0272], ["O", 0.4769, 0.0611, 0.4774], ["O", 0.6131, 0.4982, 0.1279], ["O", 0.3595, 0.6392, 0.3891], ["Nd", 0.4565, 0.3057, 0.744], ["O", 0.4066, 0.9418, 0.0408], ["O", 0.5832, 0.0083, 0.2483], ["O", 0.0537, 0.7104, 0.6258], ["Nd", 0.7108, 0.7111, 0.4898], ["Nd", 0.4482, 0.5158, 0.5214], ["Nd", 0.7487, 0.1006, 0.8528], ["O", 0.8967, 0.7523, 0.4491], ["O", 0.796, 0.9793, 0.6971], ["O", 0.8181, 0.0291, 0.2413], ["Nd", 0.9487, 0.8751, 0.6103], ["O", 0.8377, 0.2284, 0.9745], ["O", 0.0768, 0.4422, 0.924], ["O", 0.1443, 0.9225, 0.6132], ["O", 0.3197, 0.6478, 0.6356], ["O", 0.5904, 0.2526, 0.1901], ["Nd", 0.9525, 0.6364, 0.7822], ["Nd", 0.1764, 0.8207, 0.7792], ["Nd", 0.1705, 0.6097, 0.0141], ["O", 0.538, 0.4974, 0.358], ["O", 0.7831, 0.4677, 0.9386], ["O", 0.0723, 0.0016, 0.1197], ["O", 0.9883, 0.8519, 0.8033], ["O", 0.5826, 0.7103, 0.8278], ["Nd", 0.6149, 0.046, 0.6053], ["Nd", 0.2377, 0.543, 0.2746], ["Nd", 0.2096, 0.7384, 0.4932], ["Nd", 0.4669, 0.7771, 0.6674], ["Nd", 0.7722, 0.3375, 0.5782], ["O", 0.8064, 0.9714, 0.9851], ["O", 0.6091, 0.7404, 0.0816], ["O", 0.3573, 0.6652, 0.1256], ["O", 0.193, 0.1664, 0.4682], ["O", 0.7986, 0.2475, 0.7426], ["O", 0.3288, 0.0191, 0.2692], ["O", 0.8714, 0.7782, 0.1437], ["O", 0.766, 0.5164, 0.4677], ["Nd", 0.4632, 0.1107, 0.1387], ["Nd", 0.9526, 0.5567, 0.5326], ["Nd", 0.4287, 0.4699, 0.0065], ["Nd", 0.1842, 0.3062, 0.0068], ["O", 0.3274, 0.3889, 0.6185], ["O", 0.5585, 0.409, 0.8804], ["O", 0.8522, 0.7126, 0.922], ["O", 0.843, 0.5435, 0.2319], ["O", 0.0741, 0.4577, 0.6626], ["O", 0.5884, 0.3974, 0.6403], ["Nd", 0.4488, 0.7596, 0.9694], ["Nd", 0.6978, 0.1497, 0.3162], ["O", 0.5724, 0.6298, 0.6051], ["Nd", 0.9201, 0.1303, 0.1237], ["O", 0.3232, 0.3582, 0.874], ["Nd", 0.2965, 0.0454, 0.5646], ["Nd", 0.2014, 0.1731, 0.2743], ["O", 0.4196, 0.1208, 0.7014], ["O", 0.3545, 0.8644, 0.524], ["O", 0.1849, 0.3644, 0.332], ["O", 0.0732, 0.5701, 0.1772]]}, "structure_after_r2scan": {"lattice_angstrom": [[11.784, -0.397, -0.158], [-0.397, 12.128, 0.268], [-0.158, 0.268, 12.046]], "sites_fractional": [["Nd", 0.9785, 0.7055, 0.2832], ["Nd", 0.1502, 0.3292, 0.5248], ["O", 0.0997, 0.5915, 0.4119], ["Nd", 0.7555, 0.6202, 0.0646], ["O", 0.6261, 0.785, 0.3216], ["O", 0.1618, 0.8, 0.9914], ["O", 0.3702, 0.8492, 0.8091], ["Nd", 0.7192, 0.8885, 0.1723], ["O", 0.0865, 0.2458, 0.1906], ["Nd", 0.979, 0.4018, 0.2433], ["O", 0.3477, 0.248, 0.1065], ["O", 0.2437, 0.4421, 0.1183], ["Nd", 0.9139, 0.367, 0.8236], ["O", 0.5889, 0.1499, 0.952], ["O", 0.9884, 0.3754, 0.4276], ["O", 0.8299, 0.2848, 0.1919], ["O", 0.1147, 0.6333, 0.8383], ["O", 0.346, 0.5812, 0.9237], ["O", 0.1527, 0.8019, 0.2952], ["Nd", 0.4835, 0.9168, 0.3865], ["Nd", 0.7364, 0.8348, 0.8014], ["O", 0.7124, 0.2013, 0.4765], ["Nd", 0.5081, 0.6548, 0.2437], ["O", 0.8204, 0.489, 0.6996], ["Nd", 0.4455, 0.0185, 0.8619], ["O", 0.6008, 0.9813, 0.7724], ["Nd", 0.2308, 0.9052, 0.147], ["O", 0.7957, 0.7277, 0.6698], ["O", 0.6106, 0.8661, 0.5386], ["Nd", 0.6399, 0.5361, 0.7752], ["Nd", 0.6805, 0.4306, 0.2935], ["Nd", 0.2187, 0.496, 0.7694], ["Nd", 0.9739, 0.8614, 0.9883], ["Nd", 0.6949, 0.3174, 0.0227], ["O", 0.4839, 0.0642, 0.4938], ["O", 0.5902, 0.5081, 0.1351], ["O", 0.3651, 0.6591, 0.3917], ["Nd", 0.4295, 0.3003, 0.7606], ["O", 0.4056, 0.944, 0.0385], ["O", 0.5961, 0.015, 0.2459], ["O", 0.0448, 0.6948, 0.6289], ["Nd", 0.7012, 0.6918, 0.4851], ["Nd", 0.4228, 0.5153, 0.5226], ["Nd", 0.7536, 0.0997, 0.8563], ["O", 0.8915, 0.7446, 0.4469], ["O", 0.8172, 0.9802, 0.6861], ["O", 0.8417, 0.0297, 0.2447], ["Nd", 0.9466, 0.8632, 0.6], ["O", 0.8584, 0.2284, 0.963], ["O", 0.0784, 0.4245, 0.9254], ["O", 0.1445, 0.9072, 0.6035], ["O", 0.3058, 0.6455, 0.6414], ["O", 0.5992, 0.2631, 0.1902], ["Nd", 0.929, 0.6382, 0.787], ["Nd", 0.1745, 0.8028, 0.7756], ["Nd", 0.171, 0.6012, 0.0193], ["O", 0.5535, 0.525, 0.3784], ["O", 0.791, 0.4777, 0.9315], ["O", 0.0833, 0.0097, 0.0758], ["O", 0.9869, 0.8427, 0.7965], ["O", 0.5769, 0.7097, 0.83], ["Nd", 0.6553, 0.0434, 0.5909], ["Nd", 0.235, 0.5584, 0.283], ["Nd", 0.2015, 0.7449, 0.4938], ["Nd", 0.4658, 0.7719, 0.662], ["Nd", 0.7241, 0.3515, 0.583], ["O", 0.8195, 0.9758, 0.9912], ["O", 0.6068, 0.7472, 0.0827], ["O", 0.3422, 0.6762, 0.1373], ["O", 0.2007, 0.1652, 0.465], ["O", 0.7835, 0.2423, 0.7307], ["O", 0.3365, 0.0416, 0.259], ["O", 0.8694, 0.7762, 0.1406], ["O", 0.7727, 0.502, 0.4631], ["Nd", 0.4738, 0.1106, 0.1303], ["Nd", 0.9577, 0.5366, 0.5323], ["Nd", 0.422, 0.4357, 0.0318], ["Nd", 0.1754, 0.2942, 0.017], ["O", 0.3083, 0.3907, 0.6383], ["O", 0.5524, 0.3986, 0.8956], ["O", 0.8359, 0.7202, 0.9191], ["O", 0.8305, 0.5343, 0.2239], ["O", 0.0522, 0.4206, 0.6723], ["O", 0.5581, 0.3993, 0.6482], ["Nd", 0.4403, 0.7481, 0.9704], ["Nd", 0.7229, 0.1549, 0.3003], ["O", 0.5608, 0.624, 0.6103], ["Nd", 0.9404, 0.1221, 0.1151], ["O", 0.3044, 0.3523, 0.8827], ["Nd", 0.2992, 0.0406, 0.5663], ["Nd", 0.2567, 0.2196, 0.287], ["O", 0.3575, 0.1217, 0.7313], ["O", 0.3571, 0.8657, 0.5242], ["O", 0.2689, 0.3931, 0.3817], ["O", 0.0637, 0.5758, 0.1768]]}, "run_times": ["r²SCAN and HSE06 on the channel's crystal in our DFT code (4 atoms): 11 s on 16 vCPUs (Intel Xeon).", "melt, quench and vibrations of the glass with PET-MAD, 6 runs (95 atoms): 1,860 to 2,078 s each on 4 vCPUs (AMD EPYC).", "r²SCAN relaxation of the glass in our DFT code, 6 runs (95 atoms): 143 to 691 s each on 16 vCPUs (AMD EPYC, Intel Xeon).", "levels of the glass in our DFT code, once with HSE06 and twice with dielectric-dependent PBE0, 6 runs (95 atoms): 255 to 420 s each on 16 vCPUs (AMD EPYC, Intel Xeon).", "melt and quench of the insulator on the channel with PET-MAD, 10 runs (277 atoms): 751 to 1,693 s each on 16 vCPUs (AMD EPYC, Intel Xeon).", "r²SCAN relaxation of the stack in our DFT code, 10 runs (367 atoms): 500 to 1,508 s each on 16 vCPUs (AMD EPYC, Intel Xeon)."]}